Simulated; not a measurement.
{"formula": "LuSb2O4I", "space_group": "P4/mmm", "property": "Mössbauer parameters", "of": {"nucleus": "121Sb"}, "method": {"name": "r²SCAN", "program": "dft", "known_error": "In our tests its isomer shifts missed 16 measured ones by 0.5 mm/s on average, and its quadrupole couplings missed 83 measured ones of various elements, three of them Sb's, by 10% in the median."}, "notes": ["The parameters are for atoms at rest. Velocities are for the γ ray of 37.13 keV. The coupling is eQVzz, for the ground level's tabulated quadrupole moment Q of −543 mb (Stone, IAEA, INDC(NDS)-0833, 2021).", "The isomer shift is against InSb, from the density at the nucleus by a straight line that is fitted to the measured shifts of 16 sites. In our tests that line put InSb itself at +0.47 mm/s, and not at zero. How well it ranks similar crystals hasn't been tested.", "Spin–orbit coupling is left out, which can move the gradients at and beside Lu, Sb and I. In our tests it moved some heavy elements' by next to nothing, and Bi's in Bi₂Se₃ by over half.", "The remaining notes are on the crystal's structure and ground state.", "With spin–orbit coupling a gap in r²SCAN is usually too narrow, so it needn't be nearer the real one than the gap without."], "values": {"sites": {"Sb": {"isomer_shift_mm_per_s": -6.54, "quadrupole_coupling_mm_per_s": 7.36, "Vzz_1e21_V_per_m2": -16.8, "asymmetry": 0, "Vzz_axis": "along c"}}}, "structure": {"cell": {"a": 3.79, "c": 9.497}, "sites": [["Lu", "1a", 0, 0, 0], ["Sb", "2h", 0.5, 0.5, 0.2525], ["O", "4i", 0, 0.5, 0.1429], ["I", "1b", 0, 0, 0.5]], "relaxed_in": "r²SCAN", "starting_structure": "a calculated one from the Alexandria database"}, "ground_state": {"method": "r²SCAN", "program": "dft", "energy_above_hull_meV_per_atom": 19, "magnetic_order": "none"}, "notes_on_the_results": {"notes": ["By Löwdin's projections, Sb's valence shell holds 1.79 s and 1.87 p electrons, of which the p orbital along the axis of Vzz holds 0.76 electrons, and the two across it 0.56 each on average. These counts move charge from anions to cations, so they compare only between sites with like neighbours, and to about 0.03 electron. In our tests an imbalance of under 0.2 electron followed the gradient poorly. In a few test crystals an s electron was worth about −19 mm/s of shift, and a p electron +1.", "The remaining notes are on the crystal's structure and ground state.", "At its size, the gap in r²SCAN is typically 20 to 40% too narrow, by our tests, and can be under half the real one."]}, "run_times": {"this_property": ["r²SCAN single point with electric field gradients (8 atoms, 294 k-points): 9 s on 4 vCPUs (Intel Xeon).", "r²SCAN single point (8 atoms, 294 k-points): 12 s on 4 vCPUs (Intel Xeon).", "Together these used 84 vCPU-seconds."]}}